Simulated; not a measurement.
{"formula": "Ba7Al13", "space_group": "P-3m1", "property": "plasma frequency and Fermi velocity", "method": {"name": "r²SCAN", "program": "The DFT code and BoltzTraP2 26.3.1", "known_error": "In our tests on 28 metals, its plasma frequencies missed the measured ones by 13% in the median and were mostly too high, most of all in the magnets Fe and FeSn, at 1.7 and 2.6 times the measured."}, "notes": ["BoltzTraP2 interpolated the bands from 119 irreducible k-points. The sums over the Fermi surface are at 300 K, without spin–orbit coupling. The plasma frequency is Drude's, unscreened. All electrons are taken to have one mean free path λ, which isn't calculated. Correlations that make electrons heavier are left out."], "values": {"plasma_frequency_eV": 2.98, "rms_fermi_velocity_1e5_m_per_s": 5.14, "resistivity_times_mean_free_path_1e-16_ohm_m2": 32.7, "lowest_plasma_frequency_eV": 1.4, "highest_plasma_frequency_eV": 3.51, "resistivity_times_mean_free_path_along_best_axis_1e-16_ohm_m2": 25.0, "resistivity_times_mean_free_path_along_worst_axis_1e-16_ohm_m2": 86.6}, "structure": {"cell": {"a": 6.039, "c": 17.274}, "sites": [["Ba", "1a", 0, 0, 0], ["Ba", "2c", 0, 0, 0.3929], ["Ba", "2d", "1/3", "2/3", 0.1084], ["Ba", "2d", "1/3", "2/3", 0.322], ["Al", "2d", "1/3", "2/3", 0.6538], ["Al", "2d", "1/3", "2/3", 0.9009], ["Al", "3f", 0.5, 0, 0.5], ["Al", "6i", 0.1616, 0.8384, 0.784]], "relaxed_in": "r²SCAN", "starting_structure": "a calculated one from the Materials Project"}, "ground_state": {"method": "r²SCAN", "program": "dft", "energy_above_hull_meV_per_atom": 30, "magnetic_order": "none"}, "notes_on_the_results": {"notes": ["The plasma frequency is 3.51 eV in the ab plane and 1.40 along c, with a root mean square of 2.98.", "The resistivity times λ is 25.0 × 10⁻¹⁶ Ω m² in the ab plane and 86.6 along c, with a harmonic mean of 32.7."]}, "run_times": {"this_property": ["r²SCAN single point with band energies, 5 runs (20 atoms, 144 k-points): from 10 s (bands at 19 k-points) to 51 s (bands at 320 k-points) on 16 vCPUs (AMD EPYC), summing to 2.3 min.", "BoltzTraP2, band interpolation and Boltzmann transport, 3 runs (20 atoms): from 3 s (8 bands, 19 irreducible k-points) to 5 s (8 bands, 119 irreducible k-points) on 4 vCPUs (Intel Xeon), summing to 12 s.", "Together these used 38 vCPU-minutes."]}}